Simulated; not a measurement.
{"title": "Solution and diffusion of O in amorphous Ru₃₇Ta₃₇N₂₆", "host": "amorphous Ru₃₇Ta₃₇N₂₆", "guest": "O", "method": "Plane-wave PAW DFT in VASP 6.6.1, as means over periodic cells of 100 to 120 atoms that learned potentials quenched. The learned potential PET-MAD-S 1.6 mapped the guest's sites and hops. r²SCAN chose among them, and relaxed the lowest site and the highest saddle. PBEsol and RPBE are single points on those structures, scaled to their own volumes of the host, and may themselves prefer others. The searches, relaxations and vibrations used 400 eV, the k-point (¼, ¼, ¼), Gaussian smearing of 0.15 eV and, for most elements, cheaper PAW files. The final single points used 500 eV, a shifted 2×2×2 mesh and smearing of 0.1 eV, extrapolated to none, with the files N_GW_new, O_GW_new, Ru_pv, Ta_pv. Atoms were moved without spin. r²SCAN's final run was repeated from starting moments for the glass alone, and for another structure if that or a rough test of its own gained over 0.01 eV. The lower counts, and the other methods have no spin. r²SCAN favours moments, so a few μB in a cell needn't mean that the real glass is magnetic. The potential's own forces on the glass alone were subtracted from it, and we added weak springs against the glass's rearrangements, which it puts too low. Sites and tops were ranked by DFT's single points, less the potential's estimate of their further relaxation, and it also chose the steps of DFT's relaxations. The highest saddle was converged on DFT's forces, has a negative curvature along its mode, and was relaxed to both sides. The energies of the other sites and tops are r²SCAN's single points at structures that the potential relaxed, and so are too high, and can lie over the converged saddle. The chain's neighbours and jumps are all the potential's, and its sample of places is spread evenly over the potential's ranking.", "lab_check": "This sort of case hasn't been checked against measurements. For H in metallic glasses, the same calculation mostly gave barriers that were too high, by 30 to 80%, and too low a D.", "known_errors": "Six cells with H, O or F were repeated in r²SCAN in four ways: on a 3×3×3 mesh, at 600 eV with more exact PAW files, relaxed on the final settings, and in a second program (our DFT code). The activation energy of diffusion moved by at most 0.08 eV or 6%, and the solution energy by at most 0.03 eV or 14% for H, and 0.11 eV or 3% for O and F. The search can err by more. A harder map, from another seed, changed neither energy in three cells with H. In six with O or F it left the solution energy alone, and changed the activation energy by −7 to +3%, or once by −13% through a fall of the glass's own. In three with Cl it moved the solution energy by −0.9 to +0.2 eV (up to 70%), and the activation energy by −8 to +39%. Relaxing four more sites in DFT gave a lower total energy in 2 of 12 cells with O or F, by 8 and 24% of the activation energy, perhaps through falls of the glass's own. No other guest had these tests. They came before a further search, with the guest in each host atom's place, which a cell names if it had it. Between the cells of one glass, the activation energy of diffusion has a standard deviation of about 15%. The solution energy's is 0.06 eV for H in alloys and 0.2 eV in nitrides and carbides (of a typical 0.4 eV), 0.2 to 0.3 eV for N, O and F (about 10%), 0.3 to 0.4 eV for B, C and Cl (35 to 50%), and 0.2, 0.45 and 0.7 eV for He, S and Ar (about 20%). Br's is 0.7 eV, as large as its typical value. A smaller difference between two hosts may be chance.", "the_host": {"cells": "3 periodic cells with no surface, chosen from four or five for a low energy and no strong Bragg peak, though so small a cell can be partly ordered or demixed. Learned potentials quenched them from the melt (NEP89, under 1 GPa, at about 40 and 100 K/ps), with springs to keep hot anions from pairing. The learned PET-MAD-S 1.6 annealed each briefly and kept whichever of 540 or more local disturbances, swaps of unlike atoms among them, lowered it, and r²SCAN relaxed it to about zero stress, in our DFT code, which also gave its density and modulus. Such a glass can still settle further, and a deposited film can be more porous, less pure or crystalline.", "atoms_in_a_cell": {"N": 28, "Ru": 40, "Ta": 40}, "density_g_cm3": 13.24, "rough_bulk_modulus_GPa": 230.0}, "definitions": "The guest is one added, neutral atom in a cell of fixed size. No atom is taken out, so a slow reaction with the film could end lower. Its solution energy is that of the lowest site found, over the glass and one atom's share of triplet O₂ gas, in the same method. The activation energy of permeation is that of the highest saddle on the lowest chain of hops found that repeats without end, in whichever direction is easiest, from the same zero, and can be negative. That of diffusion is the difference of the two. Both are for a dilute guest that has found the lowest site, with no pores, surfaces or other guests, and none of the three includes vibrations. A chain restores the glass once in each period, so any easier way that leaves it changed, as by trading places with its atoms, is missed. Sites at which the potential shows that the glass has had a fall of its own aren't used. Where DFT still finds that the glass's moves at the site or the saddle lower it without the guest, that energy counts from the lower glass. The guest's own damage can hide such a fall, and none is taken out of the total energies of the chain and the other places. Vibrations are the guest's own, harmonic, with the host held, and at the saddle the two highest count. All three can be real there, since the unstable mode also moves the host. A zero-point term is to be added to its energy. D can be off by several orders of magnitude, and by most when cold. It's the chain's mean squared jump times the quantum harmonic rate from the lowest site over the highest saddle, with no tunnelling, no other sites filled and no other saddles. Its mean over the cells is geometric. A partial volume comes from the rise in pressure and the host's rough bulk modulus, and so does the estimated change at a relaxed volume, which isn't included in any value. Neighbours are at most 15% farther than the nearest atom, or 28% once each distance is divided by the sum of the two covalent radii. atoms_near gives the x, y and z from the guest, in Å, of the atoms within 3.4 Å. Charges are Bader's.", "means_over_the_cells": {"solution_energy_eV": {"r²SCAN": -3.43, "PBEsol": -3.31, "RPBE": -2.73}, "activation_energy_of_permeation_eV": {"r²SCAN": -0.97, "PBEsol": -0.93, "RPBE": -0.45}, "activation_energy_of_diffusion_eV": {"r²SCAN": 2.46, "PBEsol": 2.38, "RPBE": 2.27}, "zero-point_terms_eV": {"r²SCAN": {"solution_energy": 0.04, "activation_energy_of_permeation": 0.02, "activation_energy_of_diffusion": -0.02}}, "log10_of_D_in_m²_per_s": {"25 °C": {"r²SCAN": -48.2, "PBEsol": -46.8, "RPBE": -45.1, "spread": 3.1}, "100 °C": {"r²SCAN": -39.8, "PBEsol": -38.8, "RPBE": -37.4, "spread": 2.5}, "400 °C": {"r²SCAN": -25.1, "PBEsol": -24.5, "RPBE": -23.7, "spread": 1.4}}, "log10_of_the_ideal_gas's_pressure_in_bar_that_half_fills_the_lowest_site": {"25 °C": {"r²SCAN": -105.8, "PBEsol": -101.8, "RPBE": -82.1, "spread": 23.7}, "100 °C": {"r²SCAN": -82.6, "PBEsol": -79.4, "RPBE": -63.6, "spread": 19.0}, "400 °C": {"r²SCAN": -41.6, "PBEsol": -39.8, "RPBE": -31.1, "spread": 10.5}}}, "methods_agree_on_the_sign_of": {"solution_energy": true, "activation_energy_of_permeation": true}, "methods'_spread_as_a_%_of_the_activation_energy_of_diffusion": 7, "by_cell": {"cell 1": {"search": "On the potential, 220 starts, 100 shakes of the lower sites and 495 rough paths gave sites at 151 places over 1 Å apart, and 90 saddles. No saddles were found to join 16 of the paths that were refined, which count by their highest points. In its further search for the lowest site, 934 starts had the guest in a host atom's place, and that atom in a hole beside it.", "solution_energy_eV": {"r²SCAN": -2.99, "PBEsol": -3.0, "RPBE": -2.4}, "activation_energy_of_permeation_eV": {"PBEsol": -0.97, "RPBE": -0.59}, "activation_energy_of_diffusion_eV": {"r²SCAN": 1.91, "PBEsol": 2.03, "RPBE": 1.8}, "r²SCAN": {"lowest_site": {"neighbours_Å": "Ta 1.98, Ta 2.03, Ta 2.03, Ru 2.13", "charge_e": -1.24, "cell's_moment_μB": {"with_the_guest": 0.0, "glass_alone": 0.0}, "wavenumbers_per_cm": "374, 547, 679", "partial_volume_Å³": 8.1, "estimated_change_at_a_relaxed_volume_eV": -0.08, "host's_largest_move_Å": "N 0.42", "without_the_guest": "the glass relaxes back", "atoms_near": "Ta 1.57 -1.20 0.14; Ta 0.68 1.90 -0.22; Ta -2.00 0.18 0.29; Ru -0.22 -0.20 -2.11; N -1.53 -1.89 0.77; Ru -0.53 -1.19 2.48; Ta -1.72 -2.25 -1.37; Ru -0.15 2.02 2.48; Ru 3.25 0.58 0.63; Ru 2.53 0.34 -2.19; Ru -1.73 2.83 0.66"}, "highest_saddle": {"neighbours_Å": "Ta 1.97, Ta 1.97, Ru 2.18", "charge_e": -1.22, "cell's_moment_μB": {"with_the_guest": 0.0, "glass_alone": 0.0}, "wavenumbers_per_cm": "190i, 388, 694", "partial_volume_Å³": 12.3, "estimated_change_at_a_relaxed_volume_eV": -0.15, "host's_largest_move_Å": "Ru 0.42", "without_the_guest": "the glass relaxes back", "atoms_near": "Ta -0.69 -0.35 1.81; Ta 0.04 -0.72 -1.84; Ru 1.61 1.28 0.73; Ru 0.09 2.04 -1.19; Ta -2.33 0.94 -0.35; Ru 1.28 -2.14 0.67; N -2.29 -1.12 0.59; N -1.35 0.92 -2.24; N 0.21 -2.73 -1.01; Ru -1.39 2.64 1.23; Ta 2.52 0.97 -1.98; Ru 1.71 -0.46 2.85"}, "total_energies_over_the_lowest_site's_on_the_searches'_settings_eV": {"an_even_sample_of_the_places": [["2 Ru, 2 Ta", 0.8], ["2 Ru, 2 Ta", 1.3], ["2 Ru, 2 Ta", 1.56], ["2 Ru, 2 Ta", 1.52], ["1 Ru, 2 Ta", 1.45], ["2 Ru, 3 Ta", 2.05], ["1 N, 4 Ta", 1.89], ["2 Ru, 2 Ta", 2.44], ["2 Ru, 2 Ta", 3.27], ["1 N, 3 Ta", 4.47]], "one_period_of_the_chain": [{"from": "2 Ru, 3 Ta", "site_eV": 1.9, "jump_Å": 1.4, "through": "2 Ru, 2 Ta", "converged_saddle_eV": 1.89}, {"from": "2 Ru, 2 Ta", "site_eV": 1.52, "jump_Å": 0.1, "through": "2 Ru, 2 Ta", "top_eV": 1.85}, {"from": "2 Ru, 2 Ta", "site_eV": 1.79, "jump_Å": 1.6, "through": "1 Ru, 2 Ta", "top_eV": 2.05}, {"from": "1 Ru, 3 Ta", "site_eV": 1.32, "jump_Å": 0.4, "through": "1 Ru, 3 Ta", "top_eV": 1.29}, {"from": "1 Ru, 3 Ta", "site_eV": 1.41, "jump_Å": 0.9, "through": "3 Ta", "top_eV": 1.41}, {"from": "1 N, 5 Ta", "site_eV": 0.89, "jump_Å": 1.6, "through": "3 Ta", "top_eV": 1.67}, {"from": "4 Ta", "site_eV": 1.44, "jump_Å": 0.9, "saddle": "none on the potential"}, {"from": "1 N, 3 Ta", "site_eV": 1.99, "jump_Å": 0.4, "through": "2 N, 1 Ru, 3 Ta", "converged_saddle_eV": 1.82}, {"from": "1 Ru, 3 Ta", "site_eV": 0.66, "jump_Å": 0.5, "through": "2 Ru, 3 Ta", "top_eV": 0.75}, {"from": "2 Ru, 2 Ta", "site_eV": 0.8, "jump_Å": 1.1, "through": "2 Ru, 3 Ta", "top_eV": 1.37}, {"from": "2 Ru, 2 Ta", "site_eV": 1.19, "jump_Å": 1.2, "through": "1 Ru, 3 Ta", "top_eV": 2.08}, {"from": "1 Ru, 3 Ta", "site_eV": 2.01, "jump_Å": 0.2, "saddle": "none on the potential"}, {"from": "1 Ru, 3 Ta", "site_eV": 2.16, "jump_Å": 1.6, "through": "1 Ru, 3 Ta", "converged_saddle_eV": 1.8}, {"from": "1 Ru, 3 Ta", "site_eV": 1.29, "jump_Å": 0.8, "through": "2 Ru, 2 Ta", "top_eV": 1.37}, {"from": "2 Ru, 2 Ta", "site_eV": 1.32, "jump_Å": 0.9, "through": "1 Ru, 2 Ta", "top_eV": 1.57}, {"from": "1 Ru, 3 Ta", "site_eV": 1.3, "jump_Å": 2.0, "through": "1 N, 3 Ta", "rough_path's_top_eV": 2.01}, {"from": "1 N, 3 Ta", "site_eV": 1.58, "jump_Å": 1.5, "through": "3 Ta", "top_eV": 1.75}, {"from": "4 Ta", "site_eV": 0.63, "jump_Å": 1.9, "through": "3 Ta", "top_eV": 1.66}, {"from": "1 N, 4 Ta", "site_eV": 1.1, "jump_Å": 1.2, "through": "3 Ta", "top_eV": 1.65}, {"from": "1 Ru, 3 Ta", "site_eV": 1.46, "jump_Å": 0.7, "through": "1 Ru, 3 Ta", "top_eV": 1.83}]}}}, "cell 2": {"search": "On the potential, 220 starts, 100 shakes of the lower sites and 310 rough paths gave sites at 135 places over 1 Å apart, and 43 saddles. No saddles were found to join 7 of the paths that were refined, which count by their highest points. In its further search for the lowest site, 945 starts had the guest in a host atom's place, and that atom in a hole beside it.", "solution_energy_eV": {"r²SCAN": -3.78, "RPBE": -3.11}, "activation_energy_of_permeation_eV": {"r²SCAN": -0.85, "PBEsol": -0.72, "RPBE": -0.36}, "activation_energy_of_diffusion_eV": {"RPBE": 2.75}, "r²SCAN": {"lowest_site": {"neighbours_Å": "Ta 2.05, Ta 2.15, Ta 2.17", "charge_e": -1.24, "cell's_moment_μB": {"with_the_guest": 0.0, "glass_alone": 0.0}, "wavenumbers_per_cm": "268, 448, 511", "partial_volume_Å³": 0.3, "estimated_change_at_a_relaxed_volume_eV": 0.0, "host's_largest_move_Å": "Ta 0.42", "without_the_guest": "the glass relaxes back", "atoms_near": "Ta 0.27 2.00 0.34; Ta -1.55 -0.32 1.45; Ta 0.46 -0.22 -2.11; N -2.20 -1.17 -0.30; N 1.17 1.70 -1.50; N -2.03 1.50 0.59; N 0.10 -0.90 2.57; Ta -2.45 0.63 -1.36; N 0.12 -2.22 -1.89; N 2.47 -0.68 -1.83; Ta 2.99 1.04 -0.65; Ru -0.72 2.41 -2.24"}, "highest_saddle": {"neighbours_Å": "Ta 2.01, Ru 2.01, Ta 2.02", "charge_e": -1.18, "cell's_moment_μB": {"with_the_guest": 0.0, "glass_alone": 0.0}, "wavenumbers_per_cm": "165i, 447, 573", "partial_volume_Å³": 8.8, "estimated_change_at_a_relaxed_volume_eV": -0.1, "host's_largest_move_Å": "Ru 0.86", "without_the_guest": "the glass relaxes back", "atoms_near": "Ta 1.31 -0.11 -1.52; Ru -1.20 -1.56 -0.40; Ta -0.04 1.97 0.45; N 1.15 2.05 -1.39; Ru 1.95 -1.55 1.23; Ru -1.79 0.72 2.06; Ta -2.73 0.39 -1.01; Ru 1.11 -2.71 -0.98; Ta 1.57 0.74 2.66; Ta -0.30 -1.52 2.94; Ru -1.13 0.41 -3.10; N 3.15 0.18 1.24"}, "total_energies_over_the_lowest_site's_on_the_searches'_settings_eV": {"an_even_sample_of_the_places": [["1 Ru, 3 Ta", 0.81], ["2 Ru, 3 Ta", 1.31], ["1 Ru, 3 Ta", 1.48], ["4 Ru, 1 Ta", 2.3], ["2 Ru, 2 Ta", 2.49], ["4 Ta", 2.35], ["3 Ru, 2 Ta", 2.87], ["3 Ru, 1 Ta", 3.79], ["3 Ru, 2 Ta", 3.59], ["1 N, 1 Ru, 2 Ta", 5.26]], "one_period_of_the_chain": [{"from": "1 N, 4 Ta", "site_eV": 1.33, "jump_Å": 2.5, "through": "1 Ru, 2 Ta", "converged_saddle_eV": 2.67}, {"from": "2 Ru, 3 Ta", "site_eV": 2.0, "jump_Å": 0.2, "through": "2 Ru, 3 Ta", "top_eV": 2.11}, {"from": "2 Ru, 3 Ta", "site_eV": 1.93, "jump_Å": 1.7, "through": "2 Ru, 3 Ta", "top_eV": 2.21}, {"from": "1 Ru, 2 Ta", "site_eV": 1.95, "jump_Å": 2.8, "through": "1 Ru, 2 Ta", "top_eV": 2.23}, {"from": "1 Ru, 3 Ta", "site_eV": 0.26, "jump_Å": 0.1, "through": "1 Ru, 3 Ta", "top_eV": 1.43}, {"from": "1 Ru, 3 Ta", "site_eV": 1.18, "jump_Å": 2.6, "through": "1 Ru, 2 Ta", "top_eV": 2.26}, {"from": "3 Ta", "site_eV": 1.77, "jump_Å": 0.8, "through": "3 Ta", "top_eV": 1.75}, {"from": "4 Ta", "site_eV": 1.65, "jump_Å": 1.3, "through": "3 Ta", "top_eV": 1.97}, {"from": "1 Ru, 4 Ta", "site_eV": 1.71, "jump_Å": 0.1, "through": "1 Ru, 4 Ta", "top_eV": 1.76}, {"from": "1 Ru, 4 Ta", "site_eV": 1.71, "jump_Å": 1.4, "through": "1 Ru, 2 Ta", "top_eV": 2.27}, {"from": "1 Ru, 3 Ta", "site_eV": 2.02, "jump_Å": 1.3, "through": "1 Ru, 3 Ta", "top_eV": 2.15}, {"from": "1 Ru, 3 Ta", "site_eV": 1.28, "jump_Å": 1.9, "through": "2 Ru, 4 Ta", "top_eV": 1.8}]}}}, "cell 3": {"search": "On the potential, 220 starts, 100 shakes of the lower sites and 408 rough paths gave sites at 151 places over 1 Å apart, and 45 saddles. No saddles were found to join 6 of the paths that were refined, which count by their highest points. In its further search for the lowest site, 926 starts had the guest in a host atom's place, and that atom in a hole beside it.", "solution_energy_eV": {"r²SCAN": -3.52, "PBEsol": -3.28, "RPBE": -2.68}, "activation_energy_of_permeation_eV": {"r²SCAN": -0.98, "PBEsol": -1.11, "RPBE": -0.41}, "activation_energy_of_diffusion_eV": {"r²SCAN": 2.53, "PBEsol": 2.17, "RPBE": 2.27}, "r²SCAN": {"lowest_site": {"neighbours_Å": "Ru 2.04, Ta 2.05, Ta 2.11, Ta 2.12", "charge_e": -1.24, "cell's_moment_μB": {"with_the_guest": 0.0, "glass_alone": 0.0}, "wavenumbers_per_cm": "460, 505, 541", "partial_volume_Å³": 5.4, "estimated_change_at_a_relaxed_volume_eV": -0.05, "host's_largest_move_Å": "Ru 0.65", "without_the_guest": "the glass relaxes back"}, "highest_saddle": {"neighbours_Å": "Ta 2.02, Ru 2.03, Ru 2.05, Ta 2.16, Ta 2.53", "charge_e": -1.19, "cell's_moment_μB": {"with_the_guest": 0.0, "glass_alone": 0.0}, "wavenumbers_per_cm": "173, 457, 656", "partial_volume_Å³": 6.5, "estimated_change_at_a_relaxed_volume_eV": -0.06, "host's_largest_move_Å": "N 1.04", "without_the_guest": "the glass relaxes to another state, at +0.29 eV on the searches' settings", "atoms_near": "Ta -0.35 1.91 0.55; Ru -0.38 -1.83 0.80; Ru -0.35 -0.78 -1.86; Ta 2.05 -0.21 -0.64; N 1.76 1.74 0.04; Ta -2.49 -0.42 -0.10; Ta 1.03 -0.21 2.54; Ru 0.87 1.87 -1.99; Ru -1.68 0.20 2.47; Ru -1.81 1.52 -2.06; Ru 1.23 -2.85 -1.35"}, "total_energies_over_the_lowest_site's_on_the_searches'_settings_eV": {"an_even_sample_of_the_places": [["3 Ta", 1.07], ["2 Ru, 3 Ta", 1.73], ["1 N, 4 Ta", 1.84], ["2 Ru, 2 Ta", 2.13], ["1 Ru, 3 Ta", 2.08], ["2 Ru, 2 Ta", 2.32], ["2 Ru, 3 Ta", 2.5], ["1 N, 1 Ru, 3 Ta", 2.61], ["3 Ru, 1 Ta", 3.32], ["1 N, 1 Ru, 3 Ta", 4.45]], "one_period_of_the_chain": [{"from": "2 Ru, 2 Ta", "site_eV": 1.85, "jump_Å": 2.1, "through": "2 Ru, 3 Ta", "converged_saddle_eV": 2.42}, {"from": "1 Ru, 3 Ta", "site_eV": 2.19, "jump_Å": 0.9, "through": "1 Ru, 3 Ta", "top_eV": 2.25}, {"from": "2 Ru, 2 Ta", "site_eV": 2.24, "jump_Å": 0.2, "through": "2 Ru, 2 Ta", "top_eV": 2.32}, {"from": "2 Ru, 2 Ta", "site_eV": 2.25, "jump_Å": 1.3, "through": "1 Ru, 2 Ta", "top_eV": 2.46}, {"from": "1 Ru, 3 Ta", "site_eV": 1.59, "jump_Å": 1.2, "through": "1 Ru, 3 Ta", "top_eV": 2.23}, {"from": "1 Ru, 3 Ta", "site_eV": 1.78, "jump_Å": 1.3, "through": "2 Ta", "top_eV": 2.45}, {"from": "3 Ta", "site_eV": 1.76, "jump_Å": 0.9, "through": "2 Ta", "converged_saddle_eV": 2.38}, {"from": "3 Ta", "site_eV": 2.69, "jump_Å": 0.4, "saddle": "none in DFT"}, {"from": "2 N, 4 Ta", "site_eV": 2.18, "jump_Å": 0.1, "through": "2 N, 4 Ta", "top_eV": 2.33}, {"from": "2 N, 4 Ta", "site_eV": 2.09, "jump_Å": 0.8, "through": "2 N, 4 Ta", "top_eV": 2.19}, {"from": "1 Ru, 3 Ta", "site_eV": 1.42, "jump_Å": 1.3, "through": "1 Ru, 2 Ta", "top_eV": 1.83}, {"from": "2 Ru, 2 Ta", "site_eV": 1.07, "jump_Å": 2.8, "through": "1 Ru, 2 Ta", "rough_path's_top_eV": 1.89}, {"from": "3 Ta", "site_eV": 1.03, "jump_Å": 0.3, "through": "3 Ta", "top_eV": 1.46}, {"from": "3 Ta", "site_eV": 1.37, "jump_Å": 1.5, "through": "3 Ta", "rough_path's_top_eV": 1.8}, {"from": "3 Ta", "site_eV": 1.07, "jump_Å": 0.9, "saddle": "none on the potential"}, {"from": "1 Ru, 4 Ta", "site_eV": 0.96, "jump_Å": 0.2, "through": "1 Ru, 4 Ta", "top_eV": 1.05}, {"from": "1 Ru, 4 Ta", "site_eV": 0.98, "jump_Å": 1.0, "saddle": "none on the potential"}, {"from": "2 Ru, 3 Ta", "site_eV": 2.47, "jump_Å": 2.0, "through": "2 Ru, 3 Ta", "top_eV": 2.51}, {"from": "2 Ru, 2 Ta", "site_eV": 1.91, "jump_Å": 1.4, "through": "1 Ru, 2 Ta", "top_eV": 2.33}]}}}}, "run_times": ["r²SCAN relaxation of the glass alone, in VASP, 3 runs (108 atoms): 524 to 730 s each on 16 vCPUs (AMD EPYC, Intel Xeon).", "a map of the guest's sites and hops on the learned potential PET-MAD-S 1.6, 3 runs (109 atoms): 2,937 to 7,233 s each on 32 vCPUs (AMD EPYC).", "r²SCAN single points, relaxations and vibrations at the guest's sites, in VASP, 6 runs (109 atoms): 784 to 3,690 s each on 32 vCPUs (AMD EPYC, Intel Xeon).", "final r²SCAN single point without spin, in VASP, 10 runs (108 to 109 atoms): 981 to 1,444 s each on 32 vCPUs (AMD EPYC, Intel Xeon).", "final r²SCAN single point with spin, in VASP, 3 runs (108 atoms): 2,954 to 3,431 s each on 32 vCPUs (AMD EPYC, Intel Xeon).", "r²SCAN single points with and without spin, in VASP, 7 runs (109 atoms): 465 to 1,180 s each on 16 vCPUs (AMD EPYC, Intel Xeon).", "final PBEsol single point without spin, in VASP, 10 runs (108 to 109 atoms): 413 to 657 s each on 32 vCPUs (AMD EPYC, Intel Xeon).", "final RPBE single point without spin, in VASP, 10 runs (108 to 109 atoms): 606 to 1,069 s each on 32 vCPUs (AMD EPYC, Intel Xeon).", "r²SCAN relaxation of the glass with its guest taken out, in VASP, 7 runs (108 atoms): 748 to 1,654 s each on 16 vCPUs (AMD EPYC).", "r²SCAN single points, saddles and vibrations along the guest's chains of hops, in VASP, 3 runs (109 atoms): 5,219 to 16,622 s each on 32 vCPUs (AMD EPYC, Intel Xeon).", "the guest in the host's atoms' places, on the learned potential PET-MAD-S 1.6, 3 runs (109 atoms): 998 to 2,248 s each on 32 vCPUs (AMD EPYC).", "r²SCAN single points of the guest's gas or crystal, in VASP (2 atoms): 526 s on 16 vCPUs (AMD EPYC).", "PBEsol single points of the guest's gas or crystal, in VASP (2 atoms): 488 s on 16 vCPUs (AMD EPYC).", "RPBE single points of the guest's gas or crystal, in VASP (2 atoms): 416 s on 16 vCPUs (AMD EPYC)."]}